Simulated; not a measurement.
{"material": "monolayer WSi₂N₄ on Fe(100)", "family": "contacts to monolayer semiconductors", "design": {"channel": "WSi2N4", "contact": "Fe", "face": "(100)"}, "system": "monolayer WSi₂N₄ on Fe(100)", "channel": "WSi₂N₄", "contact": "Fe", "contact_structure": "bcc", "contact_face": "(100)", "method": "One unstrained sheet on a slab of the contact, relaxed in r²SCAN+rVV10 by our DFT code, with 0.1 eV of Gaussian smearing, from a structure that the learned potential PET-MAD had chosen and relaxed. The free sheet's HSE06 band edges, with spin–orbit shifts from r²SCAN in VASP, are placed by the electrostatic potential at the sheet's innermost atoms. The values are the cells' weighted mean.", "check_against_measurements": {"summary": "Against published spectra of 18 monolayers on clean conductors (such as those of Bruix et al.), hole barriers were 0.20 eV off (root mean square, and 0.64 at worst), and the change from one channel to another 0.13 eV off, while three monolayer transistors' electron barriers (Xing et al. and Liu et al.) were 0.16 to 0.63 eV under the calculated ones. The change from one contact to another is much less sure: in those spectra it was 0.23 eV off, no better than predicting no change (0.20), and in devices, mostly of thicker flakes that were calculated as one sheet, it was 0.34 eV off against 0.42, a gain that rests on one laboratory's series, with only 5 of 14 large calculated changes measured at half their size or more. One more measured contact gave no result, as its relaxation didn't settle. A later comparison, with one spectrum each of MoSSe, WSSe, PtTe₂, phosphorene, arsenene and PbI₂ (such as that of Sakano et al.), was worse: their hole barriers were 0.38 eV off (0.73 for phosphorene), and a change of channel 0.41 eV, against 0.73 for predicting none. Beyond those, only the dichalcogenides of Mo and W, PtSe₂, InSe and GaSe were compared. The other properties, the metallic compounds and most of the other contacts weren't.", "properties": {"electron barrier": {"bar": "missed, with an error of 0.23 eV in a change of contact in spectra, against 0.20 for predicting no change, though it met the bar in devices and, over all the spectra, for a change of channel", "least_change_taken_as_resolved": "0.45 eV"}, "hole barrier": {"bar": "missed, with an error of 0.23 eV in a change of contact in spectra, against 0.20 for predicting no change, though it met the bar in devices and, over all the spectra, for a change of channel", "least_change_taken_as_resolved": "0.45 eV"}}, "failed": {"a barrier's change between two contacts, against spectra": "an error in a change of 0.23 eV, against a bar of 0.40 and 0.20 for predicting no change, though it beat that against devices"}}, "limits": "This is an ideal, clean and static contact to an undoped sheet, unlike a metal that is evaporated straight onto one. The free sheet's edges are moved rigidly, which leaves out the contact's screening of the gap and the mixing of their states. Barriers read from transistors can be far lower. Only pure Fe, Co and Ni have spin, and no charge density wave is looked for, though a contact's free top layer can relax into one. The sheet can shift one thin slab's work function by up to about 0.3 eV.", "definitions": "The electron barrier is the sheet's conduction edge less the Fermi level, and the hole barrier the Fermi level less its valence edge. The spacing is between the two facing planes of atoms. The work of separation parts the two without letting either relax.", "free_sheet": {"structure": "MoSi₂N₄ type (α₁)", "lattice_A": [2.892, 2.892], "ionisation_energy_eV": 5.548, "electron_affinity_eV": 2.854}, "values": {"electron_barrier_eV": 0.211, "hole_barrier_eV": 2.484, "work_function_of_slab_underside_eV": 3.781, "vacuum_level_change_on_adding_sheet_eV": -0.717, "rigid_work_of_separation_J_per_m2": 0.423, "spacing_between_outer_planes_A": 3.04}, "cells": [{"contact_thickness": "6 planes", "contact_strains": [0.0122, 0.0018], "area_A2": 57.94, "weight": 0.5, "values": {"electron_barrier_eV": 0.256, "hole_barrier_eV": 2.438, "work_function_of_slab_underside_eV": 3.821, "vacuum_level_change_on_adding_sheet_eV": -0.71, "rigid_work_of_separation_J_per_m2": 0.414, "spacing_between_outer_planes_A": 3.103}, "largest_force_eV_per_A": 0.085, "structure_from_learned_potential": {"cell_A": [[2.892, 0.0, 0.0], [0.0, 20.035, 0.0], [0.0, 0.0, 29.16]], "symbols": ["W", "N", "Si", "N", "N", "Si", "N", "W", "N", "Si", "N", "N", "Si", "N", "W", "N", "Si", "N", "N", "Si", "N", "W", "N", "Si", "N", "N", "Si", "N", "W", "N", "Si", "N", "N", "Si", "N", "W", "N", "Si", "N", "N", "Si", "N", "W", "N", "Si", "N", "N", "Si", "N", "W", "N", "Si", "N", "N", "Si", "N", "Fe", "Fe", "Fe", "Fe", "Fe", "Fe", "Fe", "Fe", "Fe", "Fe", "Fe", "Fe", "Fe", "Fe", "Fe", "Fe", "Fe", "Fe", "Fe", "Fe", "Fe", "Fe", "Fe", "Fe", "Fe", "Fe", "Fe", "Fe", "Fe", "Fe", "Fe", "Fe", "Fe", "Fe", "Fe", "Fe", "Fe", "Fe", "Fe", "Fe", "Fe", "Fe"], "positions_A": [[2.178, 13.138, 18.561], [2.173, 14.796, 19.847], [2.173, 14.789, 21.578], [3.619, 13.952, 22.074], [2.161, 14.832, 17.3], [2.156, 14.855, 15.606], [3.59, 14.004, 15.078], [3.618, 15.646, 18.592], [3.624, 17.294, 19.889], [3.62, 17.29, 21.619], [5.067, 16.45, 22.112], [3.638, 17.338, 17.332], [3.651, 17.376, 15.633], [5.107, 16.544, 15.083], [2.181, 18.141, 18.638], [2.174, 19.799, 19.926], [2.173, 19.798, 21.653], [3.619, 18.956, 22.149], [2.171, 19.803, 17.387], [2.163, 19.843, 15.693], [3.605, 19.052, 15.102], [3.62, 20.638, 18.667], [3.619, 22.311, 19.926], [3.618, 22.31, 21.651], [5.065, 21.473, 22.16], [3.624, 22.306, 17.4], [3.629, 22.275, 15.708], [5.078, 21.482, 15.21], [2.174, 23.141, 18.653], [2.172, 24.827, 19.875], [2.172, 24.824, 21.605], [3.619, 23.993, 22.124], [2.164, 24.776, 17.314], [2.158, 24.74, 15.612], [3.595, 23.897, 15.074], [3.618, 25.638, 18.587], [3.622, 27.322, 19.832], [3.62, 27.326, 21.564], [5.066, 26.501, 22.083], [3.636, 27.291, 17.283], [3.642, 27.267, 15.589], [5.1, 26.406, 15.06], [2.178, 28.148, 18.558], [2.172, 29.825, 19.816], [2.173, 29.826, 21.547], [3.619, 28.997, 22.056], [2.16, 29.82, 17.272], [2.155, 29.814, 15.578], [3.589, 28.946, 15.065], [3.617, 30.662, 18.551], [3.622, 32.33, 19.821], [3.62, 32.325, 21.552], [5.066, 31.492, 22.054], [3.635, 32.343, 17.276], [3.64, 32.347, 15.579], [5.098, 31.495, 15.049], [-0.183, 16.721, 13.042], [0.06, 14.096, 13.099], [-0.092, 11.447, 12.982], [0.067, 8.788, 13.091], [-0.151, 6.161, 13.034], [0.38, 3.194, 12.909], [0.456, -0.27, 12.909], [1.439, 15.401, 11.849], [1.461, 12.901, 11.787], [1.442, 9.977, 11.79], [1.467, 7.465, 11.834], [1.392, 4.651, 11.937], [1.361, 1.455, 11.876], [1.364, 18.224, 11.967], [2.892, 14.311, 10.572], [2.892, 11.449, 10.572], [2.892, 8.587, 10.572], [2.892, 5.724, 10.572], [2.892, 2.862, 10.572], [2.892, 0.0, 10.572], [2.892, 17.173, 10.572], [1.446, 12.88, 9.33], [1.446, 10.018, 9.33], [1.446, 7.156, 9.33], [1.446, 4.293, 9.33], [1.446, 1.431, 9.33], [1.446, 18.604, 9.33], [1.446, 15.742, 9.33], [0.0, 11.449, 8.03], [0.0, 8.587, 8.03], [0.0, 5.724, 8.03], [0.0, 2.862, 8.03], [0.0, 0.0, 8.03], [0.0, 17.173, 8.03], [0.0, 14.311, 8.03], [1.446, 10.018, 7.0], [1.446, 7.156, 7.0], [1.446, 4.293, 7.0], [1.446, 1.431, 7.0], [1.446, 18.604, 7.0], [1.446, 15.742, 7.0], [1.446, 12.88, 7.0]]}, "structure_after_dft": {"cell_A": [[2.892, 0.0, 0.0], [0.0, 20.035, 0.0], [0.0, 0.0, 29.16]], "symbols": ["W", "N", "Si", "N", "N", "Si", "N", "W", "N", "Si", "N", "N", "Si", "N", "W", "N", "Si", "N", "N", "Si", "N", "W", "N", "Si", "N", "N", "Si", "N", "W", "N", "Si", "N", "N", "Si", "N", "W", "N", "Si", "N", "N", "Si", "N", "W", "N", "Si", "N", "N", "Si", "N", "W", "N", "Si", "N", "N", "Si", "N", "Fe", "Fe", "Fe", "Fe", "Fe", "Fe", "Fe", "Fe", "Fe", "Fe", "Fe", "Fe", "Fe", "Fe", "Fe", "Fe", "Fe", "Fe", "Fe", "Fe", "Fe", "Fe", "Fe", "Fe", "Fe", "Fe", "Fe", "Fe", "Fe", "Fe", "Fe", "Fe", "Fe", "Fe", "Fe", "Fe", "Fe", "Fe", "Fe", "Fe", "Fe", "Fe"], "positions_A": [[2.219, 13.138, 19.19], [2.218, 14.801, 20.454], [2.218, 14.802, 22.189], [3.664, 13.967, 22.677], [2.216, 14.815, 17.95], [2.214, 14.822, 16.217], [3.658, 13.987, 15.718], [3.664, 15.642, 19.21], [3.665, 17.305, 20.476], [3.664, 17.306, 22.21], [5.11, 16.467, 22.696], [3.666, 17.319, 17.974], [3.668, 17.326, 16.242], [5.116, 16.498, 15.743], [2.219, 18.146, 19.231], [2.218, 19.813, 20.49], [2.218, 19.813, 22.223], [3.664, 18.974, 22.713], [2.217, 19.819, 17.991], [2.216, 19.822, 16.259], [3.66, 18.996, 15.768], [3.664, 20.65, 19.241], [3.665, 22.323, 20.488], [3.664, 22.322, 22.222], [5.11, 21.485, 22.716], [3.666, 22.317, 17.989], [3.667, 22.314, 16.256], [5.114, 21.485, 15.771], [2.219, 23.155, 19.234], [2.218, 24.831, 20.472], [2.219, 24.83, 22.206], [3.664, 23.996, 22.705], [2.217, 24.817, 17.97], [2.216, 24.81, 16.237], [3.66, 23.976, 15.758], [3.664, 25.659, 19.214], [3.665, 27.336, 20.45], [3.665, 27.335, 22.185], [5.11, 26.504, 22.685], [3.666, 27.321, 17.947], [3.668, 27.315, 16.212], [5.116, 26.474, 15.729], [2.219, 28.164, 19.193], [2.218, 29.837, 20.437], [2.218, 29.837, 22.172], [3.664, 29.006, 22.67], [2.217, 29.832, 17.932], [2.215, 29.828, 16.198], [3.659, 28.985, 15.713], [3.664, 30.669, 19.184], [3.665, 32.336, 20.438], [3.664, 32.337, 22.173], [5.11, 31.504, 22.666], [3.667, 32.342, 17.932], [3.669, 32.345, 16.198], [5.117, 31.504, 15.703], [-0.014, 17.143, 12.632], [0.025, 14.28, 12.646], [-0.026, 11.434, 12.654], [0.015, 8.608, 12.639], [-0.009, 5.762, 12.636], [-0.001, 2.88, 12.619], [0.006, -0.005, 12.615], [1.45, 15.733, 11.314], [1.446, 12.866, 11.302], [1.446, 10.016, 11.306], [1.447, 7.167, 11.307], [1.445, 4.307, 11.303], [1.445, 1.438, 11.306], [1.444, 18.602, 11.302], [2.892, 14.311, 9.866], [2.892, 11.449, 9.866], [2.892, 8.587, 9.866], [2.892, 5.724, 9.866], [2.892, 2.862, 9.866], [2.892, 0.0, 9.866], [2.892, 17.173, 9.866], [1.446, 12.88, 8.441], [1.446, 10.018, 8.441], [1.446, 7.156, 8.441], [1.446, 4.293, 8.441], [1.446, 1.431, 8.441], [1.446, 18.604, 8.441], [1.446, 15.742, 8.441], [0.0, 11.449, 7.0], [0.0, 8.587, 7.0], [0.0, 5.724, 7.0], [0.0, 2.862, 7.0], [0.0, 0.0, 7.0], [0.0, 17.173, 7.0], [0.0, 14.311, 7.0], [1.446, 10.018, 5.66], [1.446, 7.156, 5.66], [1.446, 4.293, 5.66], [1.446, 1.431, 5.66], [1.446, 18.604, 5.66], [1.446, 15.742, 5.66], [1.446, 12.88, 5.66]]}}, {"contact_thickness": "7 planes", "contact_strains": [0.0122, 0.0018], "area_A2": 57.94, "weight": 0.5, "values": {"electron_barrier_eV": 0.165, "hole_barrier_eV": 2.529, "work_function_of_slab_underside_eV": 3.742, "vacuum_level_change_on_adding_sheet_eV": -0.725, "rigid_work_of_separation_J_per_m2": 0.433, "spacing_between_outer_planes_A": 2.977}, "largest_force_eV_per_A": 0.118, "structure_from_learned_potential": {"cell_A": [[2.892, 0.0, 0.0], [0.0, 20.035, 0.0], [0.0, 0.0, 30.411]], "symbols": ["W", "N", "Si", "N", "N", "Si", "N", "W", "N", "Si", "N", "N", "Si", "N", "W", "N", "Si", "N", "N", "Si", "N", "W", "N", "Si", "N", "N", "Si", "N", "W", "N", "Si", "N", "N", "Si", "N", "W", "N", "Si", "N", "N", "Si", "N", "W", "N", "Si", "N", "N", "Si", "N", "W", "N", "Si", "N", "N", "Si", "N", "Fe", "Fe", "Fe", "Fe", "Fe", "Fe", "Fe", "Fe", "Fe", "Fe", "Fe", "Fe", "Fe", "Fe", "Fe", "Fe", "Fe", "Fe", "Fe", "Fe", "Fe", "Fe", "Fe", "Fe", "Fe", "Fe", "Fe", "Fe", "Fe", "Fe", "Fe", "Fe", "Fe", "Fe", "Fe", "Fe", "Fe", "Fe", "Fe", "Fe", "Fe", "Fe", "Fe", "Fe", "Fe", "Fe", "Fe", "Fe", "Fe"], "positions_A": [[2.181, 13.139, 19.807], [2.176, 14.797, 21.093], [2.176, 14.789, 22.824], [3.622, 13.952, 23.32], [2.164, 14.833, 18.546], [2.159, 14.856, 16.851], [3.593, 14.006, 16.324], [3.621, 15.646, 19.839], [3.626, 17.294, 21.137], [3.623, 17.29, 22.867], [5.07, 16.45, 23.359], [3.64, 17.34, 18.58], [3.654, 17.378, 16.881], [5.11, 16.547, 16.331], [2.184, 18.142, 19.887], [2.177, 19.799, 21.176], [2.176, 19.798, 22.903], [3.622, 18.955, 23.398], [2.174, 19.804, 18.637], [2.168, 19.844, 16.944], [3.609, 19.055, 16.351], [3.623, 20.638, 19.918], [3.622, 22.312, 21.177], [3.621, 22.31, 22.902], [5.068, 21.472, 23.411], [3.628, 22.306, 18.652], [3.633, 22.275, 16.96], [5.083, 21.484, 16.462], [2.178, 23.141, 19.904], [2.175, 24.828, 21.124], [2.175, 24.824, 22.855], [3.622, 23.994, 23.374], [2.166, 24.775, 18.564], [2.161, 24.74, 16.861], [3.597, 23.896, 16.324], [3.621, 25.638, 19.836], [3.625, 27.323, 21.079], [3.623, 27.327, 22.811], [5.069, 26.502, 23.331], [3.639, 27.29, 18.53], [3.644, 27.264, 16.835], [5.103, 26.403, 16.307], [2.181, 28.147, 19.804], [2.175, 29.825, 21.062], [2.176, 29.826, 22.793], [3.622, 28.998, 23.303], [2.163, 29.819, 18.518], [2.158, 29.812, 16.823], [3.592, 28.943, 16.312], [3.62, 30.662, 19.796], [3.625, 32.33, 21.067], [3.623, 32.325, 22.798], [5.069, 31.493, 23.3], [3.638, 32.344, 18.521], [3.643, 32.348, 16.824], [5.101, 31.494, 16.297], [-0.182, 16.726, 14.292], [0.062, 14.105, 14.344], [-0.097, 11.448, 14.24], [0.069, 8.782, 14.338], [-0.152, 6.151, 14.279], [0.382, 3.193, 14.177], [0.473, -0.265, 14.174], [1.44, 15.421, 13.083], [1.46, 12.897, 13.038], [1.44, 9.981, 13.042], [1.467, 7.445, 13.073], [1.395, 4.623, 13.167], [1.36, 1.456, 13.119], [1.367, 18.24, 13.208], [2.892, 14.311, 11.816], [2.892, 11.449, 11.816], [2.892, 8.587, 11.816], [2.892, 5.724, 11.816], [2.892, 2.862, 11.816], [2.892, 0.0, 11.816], [2.892, 17.173, 11.816], [1.446, 12.88, 10.579], [1.446, 10.018, 10.579], [1.446, 7.156, 10.579], [1.446, 4.293, 10.579], [1.446, 1.431, 10.579], [1.446, 18.604, 10.579], [1.446, 15.742, 10.579], [0.0, 11.449, 9.34], [0.0, 8.587, 9.34], [0.0, 5.724, 9.34], [0.0, 2.862, 9.34], [0.0, 0.0, 9.34], [0.0, 17.173, 9.34], [0.0, 14.311, 9.34], [1.446, 10.018, 8.041], [1.446, 7.156, 8.041], [1.446, 4.293, 8.041], [1.446, 1.431, 8.041], [1.446, 18.604, 8.041], [1.446, 15.742, 8.041], [1.446, 12.88, 8.041], [2.892, 8.587, 7.0], [2.892, 5.724, 7.0], [2.892, 2.862, 7.0], [2.892, 0.0, 7.0], [2.892, 17.173, 7.0], [2.892, 14.311, 7.0], [2.892, 11.449, 7.0]]}, "structure_after_dft": {"cell_A": [[2.892, 0.0, 0.0], [0.0, 20.035, 0.0], [0.0, 0.0, 30.411]], "symbols": ["W", "N", "Si", "N", "N", "Si", "N", "W", "N", "Si", "N", "N", "Si", "N", "W", "N", "Si", "N", "N", "Si", "N", "W", "N", "Si", "N", "N", "Si", "N", "W", "N", "Si", "N", "N", "Si", "N", "W", "N", "Si", "N", "N", "Si", "N", "W", "N", "Si", "N", "N", "Si", "N", "W", "N", "Si", "N", "N", "Si", "N", "Fe", "Fe", "Fe", "Fe", "Fe", "Fe", "Fe", "Fe", "Fe", "Fe", "Fe", "Fe", "Fe", "Fe", "Fe", "Fe", "Fe", "Fe", "Fe", "Fe", "Fe", "Fe", "Fe", "Fe", "Fe", "Fe", "Fe", "Fe", "Fe", "Fe", "Fe", "Fe", "Fe", "Fe", "Fe", "Fe", "Fe", "Fe", "Fe", "Fe", "Fe", "Fe", "Fe", "Fe", "Fe", "Fe", "Fe", "Fe", "Fe"], "positions_A": [[2.187, 13.14, 20.446], [2.185, 14.801, 21.712], [2.185, 14.802, 23.447], [3.631, 13.966, 23.934], [2.184, 14.819, 19.21], [2.182, 14.827, 17.48], [3.626, 13.992, 16.981], [3.631, 15.644, 20.47], [3.632, 17.304, 21.737], [3.631, 17.306, 23.471], [5.077, 16.467, 23.957], [3.634, 17.321, 19.237], [3.636, 17.331, 17.507], [5.085, 16.502, 17.004], [2.186, 18.147, 20.495], [2.185, 19.813, 21.754], [2.185, 19.813, 23.487], [3.631, 18.973, 23.976], [2.184, 19.82, 19.258], [2.181, 19.824, 17.528], [3.625, 19.0, 17.033], [3.63, 20.651, 20.507], [3.631, 22.324, 21.753], [3.631, 22.322, 23.486], [5.077, 21.485, 23.98], [3.633, 22.317, 19.256], [3.635, 22.314, 17.526], [5.082, 21.486, 17.042], [2.186, 23.156, 20.499], [2.185, 24.833, 21.734], [2.185, 24.831, 23.467], [3.631, 23.998, 23.967], [2.184, 24.816, 19.233], [2.182, 24.807, 17.501], [3.626, 23.973, 17.022], [3.631, 25.66, 20.475], [3.632, 27.338, 21.708], [3.632, 27.337, 23.443], [5.077, 26.506, 23.944], [3.634, 27.32, 19.205], [3.638, 27.312, 17.471], [5.086, 26.471, 16.989], [2.187, 28.164, 20.45], [2.186, 29.838, 21.692], [2.186, 29.838, 23.427], [3.632, 29.008, 23.925], [2.184, 29.832, 19.187], [2.183, 29.828, 17.455], [3.626, 28.984, 16.969], [3.632, 30.67, 20.439], [3.633, 32.337, 21.693], [3.632, 32.338, 23.428], [5.078, 31.505, 23.921], [3.636, 32.343, 19.188], [3.64, 32.348, 17.455], [5.089, 31.505, 16.957], [-0.023, 17.101, 14.012], [0.02, 14.28, 14.021], [-0.037, 11.446, 14.047], [0.013, 8.604, 14.027], [-0.015, 5.771, 14.029], [0.005, 2.897, 14.009], [0.019, -0.008, 14.013], [1.443, 15.72, 12.696], [1.444, 12.862, 12.72], [1.454, 10.016, 12.716], [1.444, 7.176, 12.708], [1.452, 4.314, 12.703], [1.449, 1.44, 12.719], [1.444, 18.595, 12.726], [2.892, 14.311, 11.275], [2.892, 11.449, 11.275], [2.892, 8.587, 11.275], [2.892, 5.724, 11.275], [2.892, 2.862, 11.275], [2.892, 0.0, 11.275], [2.892, 17.173, 11.275], [1.446, 12.88, 9.869], [1.446, 10.018, 9.869], [1.446, 7.156, 9.869], [1.446, 4.293, 9.869], [1.446, 1.431, 9.869], [1.446, 18.604, 9.869], [1.446, 15.742, 9.869], [0.0, 11.449, 8.462], [0.0, 8.587, 8.462], [0.0, 5.724, 8.462], [0.0, 2.862, 8.462], [0.0, 0.0, 8.462], [0.0, 17.173, 8.462], [0.0, 14.311, 8.462], [1.446, 10.018, 7.032], [1.446, 7.156, 7.032], [1.446, 4.293, 7.032], [1.446, 1.431, 7.032], [1.446, 18.604, 7.032], [1.446, 15.742, 7.032], [1.446, 12.88, 7.032], [2.892, 8.587, 5.706], [2.892, 5.724, 5.706], [2.892, 2.862, 5.706], [2.892, 0.0, 5.706], [2.892, 17.173, 5.706], [2.892, 14.311, 5.706], [2.892, 11.449, 5.706]]}}], "notes_on_the_results": {"notes": ["in the slab's own method the sheet's conduction edge lies at +0.09 eV from the Fermi level, so with 0.1 eV of smearing electrons enter that band and hold the Fermi level there; the electron barrier uses HSE06's edge with its spin–orbit shift, which lies at +0.12 eV from that one"]}, "run_times": ["starting structure from the learned potential PET-MAD, 2 runs (98 to 105 atoms): 111 to 113 s each on 16 vCPUs (AMD EPYC).", "r²SCAN+rVV10 relaxation in our DFT code, 6 runs (98 to 105 atoms): 4,312 to 5,649 s each on 60 vCPUs (AMD EPYC, Intel Xeon).", "r²SCAN+rVV10 single point in our DFT code, 2 runs (98 to 105 atoms): 1,412 to 1,448 s each on 60 vCPUs (AMD EPYC).", "r²SCAN+rVV10 single points on the whole and its two parts in our DFT code (98 atoms): 559 s on 60 vCPUs (AMD EPYC).", "r²SCAN+rVV10 single points on the whole and its two parts in our DFT code (105 atoms): 802 s on 60 vCPUs (AMD EPYC)."]}